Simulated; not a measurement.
{"material": "amorphous SiO₂/largely crystalline HfO₂ with an oxide layer of 75% Li and 25% Pr", "family": "dipole layers between amorphous silica and largely crystalline hafnia", "design": {"dopant": "Pr", "codopant": "Li", "share": 75}, "added_cations_1e14_per_cm2": {"Li": 5.44, "Pr": 1.81}, "method": "Learned potentials made this structure. NEP89 quenched the two films, and PET-MAD relaxed them, and then, with every mass set to 25 u, melted the middle of the stack at 5000 K, held it at 3200 K for 4.5 ps, cooled it to 1400 K in 9 ps and then to 100 K, and relaxed it. r²SCAN in our DFT code at 500 eV (PAW, Γ point, dipole correction) then relaxed it for up to 12 steps, towards 0.12 eV/Å. Atoms tagged 0 stayed where the potentials put them, and those tagged 2 moved as one body. The undoped stacks' and crystalline oxides' values were calculated beforehand in our DFT code, with the same PAW files. A threshold shift is the vacuum step of a blank, which is the same stack with a layer of HfO₂, less this stack's. The learned potential is poor for open 4f shells, so it melted La in place of Pr, and only the DFT relaxation tells the two apart. There Pr is trivalent, with its 4f electrons held in the core, so their levels are left out of the gap.", "check_against_measurements": "This method missed its check: for six elements, differences between mean shifts were 0.32 V off, where 0.25 was allowed and predicting no change gives 0.44. That supports a large change's direction, and not its size. The other quantities are unchecked. No measured shift was compared for Li. No measured shift was compared for Pr.", "limits": "There is no silicon channel, gate metal or fixed charge, and the layer was put at the interface by hand. The potentials have no explicit long-range electrostatics. PET-MAD's energies favour large dipoles more than r²SCAN's do, so it probably exaggerates differences between layers. The slab's free faces can set its gap. The melt's height is fixed by an assumed volume for each oxide, which the added thickness mostly repeats.", "note": "This is one small glass. Its step scatters from glass to glass by 0.6 to 1.2 V, depending on the layer, so only the mean of many is a prediction. A state's shares are as our DFT code divides it among the atoms, and another division would give other shares.", "caution": "Some of these results are doubtful; see the notes after them.", "zero_of_the_shifts": "The blank only adds HfO₂ to HfO₂, which should shift nothing, yet its vacuum step lies 0.26 ± 0.05 V from that of the stack with no layer, for an unknown cause. So the zero of these shifts is unsure by about that much, and those from the blank were mostly more negative than the measured ones.", "threshold_shift_of_all_cells_V": {"mean": -0.906, "standard_error": 0.068, "cells": 128, "mean_from_the_stack_with_no_layer": -0.641}, "r2SCAN": {"vacuum_step_hafnia_less_silica_eV": -0.368, "slab_gap_eV": 4.115, "highest_filled_state_shares": {"O": 0.94, "Si": 0.0, "Hf": 0.01, "Li": 0.01, "Pr": 0.04}, "lowest_empty_state_shares": {"O": 0.39, "Si": 0.0, "Hf": 0.61, "Li": 0.0, "Pr": 0.0}, "threshold_shift_V": -1.276, "largest_force_left_eV_per_angstrom": 0.382, "dopants": {"Li": {"effective_coordination_number": 2.85, "oxygen_bond_angstrom": 1.944, "share_of_its_oxygens_on_Si": 0.67, "share_of_its_oxygens_on_Hf": 0.39}, "Pr": {"effective_coordination_number": 4.86, "oxygen_bond_angstrom": 2.38, "share_of_its_oxygens_on_Si": 0.3, "share_of_its_oxygens_on_Hf": 0.6}}, "Si_O_Si_bridges": 44, "oxygens_on_one_Si": 8, "O_O_bonds": 0}, "structure_from_the_learned_potentials": {"cell_angstrom": [10.5, 10.5, 28.0], "elements": "O Si Si O O Si Si O O Si O O Si O O O O O Si O O O O O O O O O Si O O Si O O O Si Si O O O Si O O O Si O O Si O O Si Si Si O Si O O O O Si O O Si Si Si O Si Si O O O O O O Hf O Hf Hf O O O O Hf Hf O Hf O O O O O O Hf Hf O O Hf Hf O O Hf O O Hf Hf O O O O Hf Hf O O Hf O O Hf O O O O O Hf O O Hf O Hf O Hf O O O O Hf O O O Hf O O O O Hf O O Li O Li O Li Pr O Li O Pr Li Li", "tags": "01110100000101101000111101010101000000001111011110100011100101011101100111221122212122111222121122112212222111121121112212121211122222121122112111111111111111", "positions_angstrom": [[0.079, 10.281, 7.761], [5.664, 5.382, 12.611], [6.903, 6.567, 10.092], [1.284, 3.894, 9.995], [1.404, 2.57, 7.558], [7.047, 3.585, 9.164], [5.028, 10.358, 7.126], [2.867, 2.865, 5.447], [10.083, 4.404, 7.781], [9.795, 4.608, 6.17], [2.537, 8.238, 8.53], [8.283, 3.171, 10.001], [1.362, 2.436, 5.936], [9.396, 9.61, 11.935], [6.31, 9.601, 11.076], [9.0, 10.304, 5.602], [8.301, 7.161, 10.702], [5.268, 10.115, 8.705], [1.043, 3.939, 8.357], [8.203, 4.44, 5.818], [0.142, 8.518, 10.17], [6.882, 5.234, 9.164], [2.713, 1.517, 13.497], [1.508, 6.49, 10.247], [4.459, 1.349, 6.822], [10.021, 7.181, 12.595], [0.972, 0.906, 5.546], [5.838, 6.271, 11.291], [0.024, 10.211, 6.124], [0.186, 8.27, 16.805], [4.045, 9.175, 6.593], [5.142, 2.531, 11.358], [6.815, 3.069, 7.602], [0.403, 8.743, 5.603], [2.076, 5.134, 7.962], [9.358, 0.05, 8.814], [3.682, 5.298, 8.184], [0.218, 3.483, 5.409], [10.279, 6.094, 5.72], [7.656, 1.917, 5.483], [2.244, 5.123, 10.651], [2.037, 5.894, 17.258], [6.937, 5.587, 13.53], [5.896, 1.396, 12.215], [0.621, 7.326, 6.343], [3.692, 5.143, 9.83], [1.475, 0.133, 11.585], [6.545, 9.315, 9.52], [8.171, 9.482, 9.296], [2.228, 7.192, 6.132], [5.581, 10.274, 12.349], [4.264, 2.882, 6.293], [7.805, 0.562, 6.347], [8.265, 0.832, 7.892], [10.335, 0.404, 11.58], [5.664, 2.86, 9.857], [6.26, 7.76, 9.187], [6.435, 10.212, 6.343], [4.238, 3.925, 7.551], [2.873, 5.452, 13.814], [4.31, 6.599, 7.431], [2.424, 5.024, 12.254], [3.308, 7.849, 7.141], [2.875, 0.792, 12.102], [1.139, 7.682, 9.217], [9.989, 0.86, 10.038], [7.058, 3.302, 6.031], [9.552, 8.054, 11.363], [3.62, 1.917, 11.028], [5.545, 3.432, 5.414], [0.199, 7.421, 7.927], [5.176, 3.85, 12.286], [9.943, 7.248, 18.972], [4.489, 5.871, 13.668], [4.269, 3.714, 21.065], [0.387, 3.717, 22.54], [5.464, 8.866, 18.16], [6.25, 6.027, 15.497], [5.684, 5.469, 20.582], [3.155, 5.464, 20.777], [2.829, 0.213, 22.588], [4.354, 2.165, 16.844], [6.932, 1.963, 22.166], [2.646, 7.656, 16.288], [8.406, 5.464, 20.778], [6.933, 8.962, 22.166], [5.082, 10.043, 16.558], [4.681, 0.231, 18.89], [7.865, 7.351, 15.29], [8.078, 7.212, 22.589], [5.638, 3.717, 22.537], [5.682, 1.967, 20.58], [3.058, 3.833, 16.98], [1.684, 8.961, 22.167], [1.818, 0.452, 18.549], [6.883, 3.796, 18.662], [1.683, 5.463, 22.168], [4.27, 7.214, 21.067], [6.954, 6.374, 17.501], [4.63, 7.558, 16.083], [1.683, 1.963, 22.166], [0.388, 0.217, 22.539], [7.212, 1.731, 17.225], [9.521, 3.714, 21.066], [9.52, 7.215, 21.066], [0.387, 7.218, 22.542], [0.433, 1.968, 20.582], [1.645, 3.698, 18.45], [9.858, 0.193, 18.868], [8.304, 3.567, 17.193], [5.572, 5.38, 18.508], [3.156, 8.963, 20.778], [6.015, 9.759, 13.776], [0.471, 1.989, 18.316], [8.079, 0.212, 22.588], [2.712, 8.769, 17.962], [8.762, 7.426, 17.064], [2.145, 6.769, 14.397], [2.828, 7.211, 22.59], [3.155, 1.966, 20.776], [4.665, 7.166, 18.96], [8.405, 8.964, 20.778], [3.212, 0.337, 17.052], [2.829, 3.713, 22.591], [9.83, 2.332, 16.657], [9.519, 0.215, 21.064], [7.233, 4.324, 15.759], [5.673, 2.098, 18.402], [7.401, 8.933, 17.661], [4.268, 0.214, 21.065], [5.637, 0.218, 22.538], [0.434, 5.468, 20.583], [8.406, 1.965, 20.776], [5.637, 7.217, 22.541], [0.704, 9.188, 18.536], [0.434, 8.967, 20.582], [9.505, 5.451, 17.025], [2.793, 4.203, 14.853], [6.934, 5.463, 22.167], [5.684, 8.967, 20.583], [2.536, 9.667, 15.525], [4.745, 4.999, 16.686], [8.079, 3.713, 22.59], [0.424, 5.378, 18.437], [4.307, 3.716, 18.905], [9.678, 3.682, 18.938], [4.113, 2.047, 9.039], [1.927, 1.985, 16.572], [4.554, 9.242, 14.898], [10.059, 1.652, 12.531], [0.715, 7.78, 13.774], [0.522, 1.23, 14.744], [9.497, 10.264, 15.081], [9.541, 2.858, 11.146], [3.966, 10.08, 12.134], [7.441, 10.408, 15.625], [8.534, 6.588, 13.609], [3.811, 2.699, 14.294]]}, "structure_after_r2SCAN": {"cell_angstrom": [10.5, 10.5, 28.0], "elements": "O Si Si O O Si Si O O Si O O Si O O O O O Si O O O O O O O O O Si O O Si O O O Si Si O O O Si O O O Si O O Si O O Si Si Si O Si O O O O Si O O Si Si Si O Si Si O O O O O O Hf O Hf Hf O O O O Hf Hf O Hf O O O O O O Hf Hf O O Hf Hf O O Hf O O Hf Hf O O O O Hf Hf O O Hf O O Hf O O O O O Hf O O Hf O Hf O Hf O O O O Hf O O O Hf O O O O Hf O O Li O Li O Li Pr O Li O Pr Li Li", "tags": "01110100000101101000111101010101000000001111011110100011100101011101100111221122212122111222121122112212222111121121112212121211122222121122112111111111111111", "positions_angstrom": [[0.079, 10.281, 7.761], [5.579, 5.468, 12.461], [7.093, 6.58, 9.974], [1.232, 3.854, 9.976], [1.404, 2.57, 7.558], [7.195, 3.648, 9.119], [5.028, 10.358, 7.126], [2.867, 2.865, 5.447], [10.083, 4.404, 7.781], [9.795, 4.608, 6.17], [2.537, 8.238, 8.53], [8.406, 3.161, 9.94], [1.362, 2.436, 5.936], [9.46, 9.758, 11.872], [6.371, 9.537, 11.066], [9.0, 10.304, 5.602], [8.422, 7.218, 10.686], [5.268, 10.115, 8.705], [1.043, 3.939, 8.357], [8.203, 4.44, 5.818], [0.203, 8.571, 10.171], [7.19, 5.296, 8.98], [2.873, 1.64, 13.366], [1.452, 6.455, 10.219], [4.459, 1.349, 6.822], [10.041, 7.389, 12.699], [0.972, 0.906, 5.546], [6.002, 6.114, 11.07], [0.024, 10.211, 6.124], [0.421, 8.304, 16.587], [4.045, 9.175, 6.593], [5.266, 2.595, 11.309], [6.815, 3.069, 7.602], [0.403, 8.743, 5.603], [2.076, 5.134, 7.962], [9.358, 0.05, 8.814], [3.682, 5.298, 8.184], [0.218, 3.483, 5.409], [10.279, 6.094, 5.72], [7.656, 1.917, 5.483], [2.173, 5.087, 10.645], [2.441, 5.788, 17.125], [6.778, 5.752, 13.473], [6.085, 1.439, 12.066], [0.621, 7.326, 6.343], [3.643, 5.121, 9.838], [1.608, 0.202, 11.498], [6.57, 9.308, 9.5], [8.196, 9.487, 9.286], [2.228, 7.192, 6.132], [5.746, 10.34, 12.323], [4.264, 2.882, 6.293], [7.805, 0.562, 6.347], [8.265, 0.832, 7.892], [10.461, 0.503, 11.52], [5.775, 3.065, 9.852], [6.36, 7.758, 9.111], [6.435, 10.212, 6.343], [4.238, 3.925, 7.551], [2.827, 5.491, 13.654], [4.31, 6.599, 7.431], [2.177, 4.872, 12.234], [3.308, 7.849, 7.141], [3.016, 0.84, 12.006], [1.14, 7.683, 9.219], [10.055, 0.896, 9.977], [7.058, 3.302, 6.031], [9.626, 8.172, 11.4], [3.776, 1.942, 10.921], [5.545, 3.432, 5.414], [0.199, 7.421, 7.927], [5.217, 3.84, 12.348], [10.404, 7.213, 18.844], [4.225, 6.07, 13.039], [4.74, 3.682, 20.961], [0.858, 3.685, 22.436], [6.127, 8.838, 18.28], [6.559, 6.071, 15.47], [6.155, 5.437, 20.478], [3.626, 5.432, 20.673], [3.3, 0.181, 22.484], [4.759, 2.032, 16.768], [7.403, 1.931, 22.062], [2.925, 7.561, 16.018], [8.877, 5.433, 20.674], [7.404, 8.931, 22.062], [5.53, 9.672, 16.585], [5.174, 0.19, 18.808], [8.188, 7.439, 15.23], [8.549, 7.181, 22.485], [6.109, 3.685, 22.434], [6.152, 1.935, 20.476], [3.442, 3.74, 16.815], [2.155, 8.93, 22.063], [2.244, 0.36, 18.418], [7.289, 3.801, 18.488], [2.154, 5.431, 22.064], [4.741, 7.182, 20.963], [7.232, 6.523, 17.469], [4.81, 7.252, 15.523], [2.154, 1.931, 22.062], [0.858, 0.185, 22.435], [7.593, 1.686, 17.03], [9.991, 3.682, 20.962], [9.99, 7.184, 20.962], [0.858, 7.187, 22.438], [0.904, 1.936, 20.478], [2.09, 3.618, 18.324], [10.282, 0.196, 18.774], [8.717, 3.547, 17.057], [5.922, 5.345, 18.421], [3.627, 8.931, 20.674], [6.279, 9.898, 13.746], [0.916, 1.912, 18.19], [8.55, 0.181, 22.484], [2.921, 8.605, 17.78], [9.161, 7.353, 16.994], [2.065, 6.713, 14.353], [3.299, 7.179, 22.486], [3.626, 1.934, 20.672], [5.076, 7.183, 18.855], [8.876, 8.933, 20.674], [3.649, 0.18, 16.954], [3.3, 3.681, 22.487], [10.248, 2.329, 16.527], [9.99, 0.183, 20.96], [7.736, 4.431, 15.631], [6.096, 2.067, 18.278], [8.019, 8.99, 17.655], [4.739, 0.183, 20.961], [6.108, 0.186, 22.434], [0.905, 5.437, 20.479], [8.876, 1.933, 20.672], [6.108, 7.185, 22.437], [1.057, 9.114, 18.39], [0.904, 8.935, 20.478], [9.894, 5.412, 16.973], [3.086, 4.266, 14.722], [7.405, 5.431, 22.063], [6.155, 8.935, 20.479], [3.052, 9.582, 15.389], [5.18, 4.891, 16.587], [8.55, 3.681, 22.486], [0.876, 5.301, 18.335], [4.731, 3.662, 18.81], [10.12, 3.624, 18.823], [4.25, 2.213, 9.002], [2.332, 1.891, 16.433], [4.936, 9.078, 14.815], [10.271, 1.801, 12.428], [0.146, 8.471, 14.265], [0.802, 1.469, 14.586], [9.939, 10.249, 14.761], [9.803, 2.958, 10.977], [4.127, 10.159, 12.144], [7.851, 10.263, 15.552], [8.603, 6.591, 13.505], [4.077, 2.909, 13.892]]}, "notes_on_the_results": {"known_limit": "Where our DFT code holds a lanthanide's 4f shell in the core, it uses pslibrary's PAW files with an added f projector. That projector was set by agreement with VASP, so a repeat in VASP isn't wholly independent. "}, "run_times": ["melt and quench of 2 cells with the learned potential PET-MAD, 64 runs (158 atoms): 2,025 to 6,160 s each on 4 vCPUs (AMD EPYC, Intel Xeon).", "r²SCAN relaxation in our DFT code, 128 runs (158 atoms): 114 to 981 s each on 16 vCPUs (AMD EPYC, Intel Xeon).", "HSE06 single point in our DFT code, 4 runs (158 atoms): 711 to 928 s each on 16 vCPUs (Intel Xeon)."]}